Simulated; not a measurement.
{"series": "A molecule breaks one of a surface atom's bonds (the etchant: F₂; the proton's relay: none; the surface: Si(100)-(2×1), with one F on each dimer atom; the site: 1; the atom's end groups at first: F; the atom's replaced neighbours: 2 Ge; the kind of bond: one to the solid; the earlier steps' gas: F₂)", "what_changes": "the number of earlier steps on that atom, and where an atom has unlike bonds the one that breaks", "about": "These values are gathered from the members' own records, and the series may have further members that aren't given here. A pair of members is compared in the methods that have both. The methods disagree on it if two put it in opposite orders, each by more than any stated margin, and it's otherwise too close to tell if one is within that margin. Signs are counted likewise. A percentage is null where the mean size is within the margin. Agreement between methods doesn't show that they're right.", "quantities": [{"quantity": "the reaction energy, in eV", "methods_and_checks": ["Plane-wave PAW DFT on slabs in the DFT code, with no zero-point terms. A learned potential proposed the structures, r²SCAN+rVV10 converged them, and any other method is a single point on those. Where 17 saddles from the same search were set against experiments, mostly for small molecules on silicon and metals, r²SCAN+rVV10's energy from the gas was off by 0.38 eV on average (70% of their mean size), and too low in 16. Against seven measured activation energies of eliminations from silanes, halodisilanes and germanes in the gas, r²SCAN+rVV10 with zero-point terms was off by 0.18 eV on average (8%), and missed our mark on the changes between like reactions (0.28 eV off, or about 100% of their mean size). On those molecules ωB97M-V (7%) and CCSD(T) (5%) met our marks. The highest step of one atom's removal didn't predict the measured activation energies of eight whole etches of Si and SiO₂, and missed our mark. Three of those, all by halogens or their atoms, had a stage for which no path to a stable product was found, and the other five were off by 0.8 eV on average (about 80%). RPBE has no dispersion term, so can put a state that dispersion binds, as it does a large adsorbed molecule, far too high. The methods' agreement is therefore also counted without it."], "members": [{"member": "0, (*Ge)₂(*SiF)SiF, bond to *SiF (a dimer bond)", "note": "Its own record lists a doubt. A search for the etchant's first reaction there has a record of its own.", "r²SCAN+rVV10": -8.57, "HSE06-D3(BJ)": -8.26, "rev-vdW-DF2": -8.02, "RPBE": -7.26, "ωB97M-V": -8.67}, {"member": "1, (*Ge)₂SiF₂, bond to *Ge (a back bond)", "note": "Its own record lists a doubt. A search for the etchant's first reaction there has a record of its own.", "r²SCAN+rVV10": -7.24, "HSE06-D3(BJ)": -6.91, "rev-vdW-DF2": -6.82, "RPBE": -6.16, "ωB97M-V": -7.29}, {"member": "2, (*Ge)SiF₃, bond to *Ge (a back bond)", "note": "Its own record lists a doubt. A search for the etchant's first reaction there has a record of its own. Earlier steps left its group in a pit, and the value includes the relief of any strain there.", "r²SCAN+rVV10": -6.81, "HSE06-D3(BJ)": -6.66, "rev-vdW-DF2": -6.59, "RPBE": -7.04, "ωB97M-V": -6.78}], "agreement": {"margin": 0.03, "all methods but RPBE": {"on_each_member's_sign": {"agree": 3, "disagree": 0}, "on_each_pair's_order": {"agree": 3, "disagree": 0}}, "all methods": {"on_each_member's_sign": {"agree": 3, "disagree": 0}, "on_each_pair's_order": {"agree": 2, "disagree": 1}}, "HSE06-D3(BJ) against r²SCAN+rVV10": {"on_each_member's_sign": {"agree": 3, "disagree": 0}, "on_each_pair's_order": {"agree": 3, "disagree": 0}, "mean_difference": 0.263, "mean_absolute_difference_as_percent_of_the_mean_size": 3.5, "mean_absolute_difference_in_changes_between_members_as_percent_of_their_mean_size": 10.2}, "rev-vdW-DF2 against r²SCAN+rVV10": {"on_each_member's_sign": {"agree": 3, "disagree": 0}, "on_each_pair's_order": {"agree": 3, "disagree": 0}, "mean_difference": 0.397, "mean_absolute_difference_as_percent_of_the_mean_size": 5.3, "mean_absolute_difference_in_changes_between_members_as_percent_of_their_mean_size": 18.8}, "ωB97M-V against r²SCAN+rVV10": {"on_each_member's_sign": {"agree": 3, "disagree": 0}, "on_each_pair's_order": {"agree": 3, "disagree": 0}, "mean_difference": -0.04, "mean_absolute_difference_as_percent_of_the_mean_size": 0.8, "mean_absolute_difference_in_changes_between_members_as_percent_of_their_mean_size": 7.4}, "RPBE against r²SCAN+rVV10": {"on_each_member's_sign": {"agree": 3, "disagree": 0}, "on_each_pair's_order": {"agree": 2, "disagree": 1}, "mean_difference": 0.72, "mean_absolute_difference_as_percent_of_the_mean_size": 11.6, "mean_absolute_difference_in_changes_between_members_as_percent_of_their_mean_size": 87.5}}}]}